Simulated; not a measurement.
{"formula": "Ba3Fe2WO9", "space_group": "P-3m1", "property": "altermagnetism and spin splitting", "method": {"name": "r²SCAN+U (U = 2.5 eV on Fe and 3 eV on W)", "program": "dft", "known_error": "Its classing of a given order agreed with a second analysis for all 137 antiferromagnets in our tests, so it is as sure as the calculated order and structure."}, "notes": ["The values leave out spin–orbit coupling.", "The remaining notes are on the crystal's structure and ground state.", "In our tests on oxides, the gap in r²SCAN with a U missed measured ones by 0.5 eV on average, and was about as often too wide as too narrow.", "r²SCAN+U can choose the wrong magnetic order, or give one to a crystal that really has none."], "structure": {"cell": {"a": 5.712, "c": 7.024}, "sites": [["Ba", "1a", 0, 0, 0], ["Ba", "2d", "1/3", "2/3", 0.3281], ["Fe", "2d", "1/3", "2/3", 0.8524], ["W", "1b", 0, 0, 0.5], ["O", "3e", 0.5, 0, 0], ["O", "6i", 0.1598, 0.8402, 0.6579]], "relaxed_in": "r²SCAN+U (U = 2.5 eV on Fe and 3 eV on W)", "starting_structure": "a calculated one from the Alexandria database"}, "values": {"is_altermagnet": false, "largest_spin_moment_within_a_sphere_μB": 3.87}, "ground_state": {"method": "r²SCAN+U", "program": "dft", "energy_above_hull_meV_per_atom": 0, "magnetic_order": "antiferromagnetic"}, "notes_on_the_results": {"notes": ["In the calculated order, spins are opposed in all of the Fe–Fe pairs at 3.90 Å. The real crystal's pattern can be another.", "It isn't an altermagnet, since an inversion takes one spin's atoms to the other's, which makes the two spins' bands the same at every k-point. None of the orders that were searched is one."]}}